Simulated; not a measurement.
{"formula": "LiSr3SbO6", "space_group": "R-3c", "property": "refractive index and optical absorption", "method": {"name": "r²SCAN by independent particles, moved to HSE06's gap, without excitons, local fields, phonons or spin–orbit coupling", "program": "dft", "known_error": "In our tests on 54 crystals with direct gaps over 1.2 eV, it missed the refractive index measured below the gap by 3% on average, while Abbe numbers were about a quarter too high, and absorption near the edge was often only half the measured."}, "notes": ["If p, d or f levels of Sb form a band edge, spin–orbit coupling mixes them, which can brighten a weak or forbidden transition, though not one that parity forbids.", "The remaining notes are on the crystal's structure and ground state.", "The gap in r²SCAN is typically 20 to 30% too narrow, by our tests."], "structure": {"cell": {"a": 9.785, "c": 11.204}, "sites": [["Li", "6a", 0, 0, 0.25], ["Sr", "18e", 0.3517, 0, 0.25], ["Sb", "6b", 0, 0, 0], ["O", "36f", 0.0236, 0.1757, 0.3953]], "relaxed_in": "r²SCAN", "starting_structure": "a calculated one from the Materials Project"}, "values": {"refractive_index_at_long_wavelengths": 1.81, "electronic_permittivity": 3.29, "refractive_index_at_589_nm": 1.84, "birefringence_at_long_wavelengths": 0.001, "birefringence_at_589_nm": 0.001, "abbe_number": 47, "onset_of_direct_absorption_at_1_per_μm_eV": 5.57, "onset_above_band_gap_eV": 0.51, "onset_of_direct_absorption_at_10_per_μm_eV": 6.22, "direct_absorption_at_589_nm_per_μm": 0, "efficiency_of_an_ideal_solar_cell_0.5_μm_thick_by_direct_absorption_percent": 0.0}, "ground_state": {"method": "r²SCAN", "program": "dft", "energy_above_hull_meV_per_atom": 0, "magnetic_order": "none"}, "notes_on_the_results": {"notes": ["Every transition is moved up by 1.01 eV, which makes the least direct gap 5.41 eV, as in HSE06. The band gap in HSE06 is 5.06 eV, and without phonons nothing is absorbed between the two.", "The transition across r²SCAN's least direct gap, at Γ, is forbidden or nearly so: its Kane energy 2|p|²/m is under 0.01 eV. The first transition at that point whose mean Kane energy is 1 eV or more lies 0.18 eV higher.", "The polarisations' onsets lie close together: their spread, from where one reaches 1 per μm to where all do, is 0.06 eV.", "Up to 12 eV, the mean ε₂, smoothed, has a peak of 5.9 at 10.3 eV.", "The onsets share the error of HSE06's gap. In our tests on crystals other than halides to which it gave 4 to 6 eV, HSE06 missed 14 measured band gaps by 0.4 eV on average, nearly always too narrow, and 28 edges of absorption by as much, either way."]}, "run_times": {"this_property": ["HSE06 single point with band energies (22 atoms, 3×3×3 k-mesh, bands at 3 k-points): 25 s on 16 vCPUs (AMD EPYC).", "r²SCAN single point with independent-particle optics, 2 runs (22 atoms, 54 k-points): 19 s (1 k-point for the optics, 69 empty bands) and 9.6 min (97 empty bands) on 4 vCPUs (AMD EPYC).", "Together these used 46 vCPU-minutes."]}}